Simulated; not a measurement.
{"formula": "Ca3LaB24", "space_group": "Cmmm", "property": "optical response and colour of a metal", "method": {"name": "r²SCAN", "program": "dft", "known_error": "In our tests on 21 metals, its reflectance near 633 nm missed the measured one by 4 percentage points in the median, but by 19 to 28 in copper, TiN and AuAl₂, and in an earlier test by 38 in VN."}, "notes": ["The spectrum is that of independent particles, without local fields or spin–orbit coupling. The free electrons' damping isn't calculated, but taken as 0.1 eV. The transitions between bands are smeared by 0.1 eV, and their lifetimes, which would smooth peaks and dips, are left out.", "A reflectance is a flat surface's at normal incidence, and the colour is that of its mirror reflection in daylight. They and ε are means over polarisations. The film is free-standing and has that mean ε, and the sunlight is AM1.5G. The sphere is far smaller than the wavelength, and a value for a range is a mean over photon energy.", "r²SCAN misplaces the f levels of La, so the transitions from or to them are unreliable.", "The lowest plasmon is taken as the first energy at which ε₁ rises through zero with an ε₂ under 2, or under 5 if that zero is sharp. The strongest peak of energy loss can lie far higher."], "structure": {"cell": {"a": 8.277, "b": 11.699, "c": 5.856}, "sites": [["Ca", "2a", 0, 0, 0], ["Ca", "4j", 0, 0.2482, 0.5], ["La", "2b", 0.5, 0, 0], ["B", "4h", 0.1004, 0, 0.5], ["B", "4h", 0.3991, 0, 0.5], ["B", "8p", 0.1007, 0.2498, 0], ["B", "16r", 0.2496, 0.0748, 0.351], ["B", "16r", 0.2498, 0.1754, 0.1496]], "relaxed_in": "r²SCAN", "starting_structure": "a guess, made by putting other elements into another crystal's structure, and relaxing or resizing it with learned potentials"}, "values": {"unscreened_plasma_energy_of_free_electrons_eV": 3.13, "least_unscreened_plasma_energy_over_polarisations_eV": 2.46, "polarisation_of_plasmon_and_onset": "along a", "lowest_plasmon_eV": 1.15, "interband_onset_eV": 2.18, "width_of_clear_window_above_plasmon_eV": 1.03, "reflectance_percent": {"450 nm": 31, "550 nm": 27, "633 nm": 22, "650 nm": 21}, "permittivity_at_633_nm": {"ε1": 7.7, "ε2": 0.52}, "interband_ε2": {"0.5 eV": 9.3, "0.75 eV": 1.8, "1 eV": 0.54, "1.25 eV": 0.24, "1.5 eV": 0.17, "2 eV": 0.46, "3 eV": 5.6, "5 eV": 8.3}, "colour_CIELAB": {"L*": 59, "a*": -4, "b*": -6, "C*": 8}, "sunlight_absorbed_by_an_opaque_piece_percent": 68, "daylight_through_a_10_nm_film_percent": 71, "width_of_hyperbolic_range_eV": 0.0, "absorption_of_a_small_sphere_in_water_um2_per_um3": {"400 to 700 nm": 4.4, "700 to 1350 nm": 12}, "mean_interband_ε2_from_800_to_2500_nm": 1.4}, "ground_state": {"method": "r²SCAN", "program": "dft", "energy_above_hull_meV_per_atom": 0, "magnetic_order": "none"}, "notes_on_the_results": {"notes": ["The free electrons' plasma energy is 3.13 eV (3.4 along a, 3.4 along b and 2.5 along c). The plasmon is given for light polarised along a, where the crystal conducts best. With the transitions between bands, the lowest plasmon lies at 1.15 eV, where that polarisation's ε₁ rises through zero and ε₂, with the free electrons' part, is 0.82. By axis, the lowest plasmons are: 1.15 eV along a, 1.14 eV along b and 1.18 eV along c.", "Up to 8 eV, the mean ε₂ of the transitions between bands has local peaks of 11 at 4.1 eV and 8.2 at 6.5 eV. For light polarised along a, the ε₂ of the transitions between bands first reaches 1 at 2.18 eV. It stays under 1 from the plasmon up to 2.18 eV, which is a clear window of 1.03 eV.", "Between 0.5 and 5 eV, a small sphere of it in water absorbs with its most prominent peak at 0.99 eV, where its cross-section for each volume is 67 μm² per μm³ and ε is −3.2 + 1.3i for the polarisation that absorbs most. The sphere's plasmon needs ε₁ near −3.5 and a small ε₂."]}, "run_times": {"this_property": ["r²SCAN single point with independent-particle optics (28 atoms, 216 k-points, 123 empty bands): 9.5 min on 16 vCPUs (AMD EPYC)."]}}